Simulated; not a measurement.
{"formula": "Ba2NiNbO6", "space_group": "Fm-3m", "property": "band gap", "method": {"name": "HSE06, without phonons or spin–orbit coupling", "program": "dft", "known_error": "In our tests HSE06 and r²SCAN disagreed on which magnets are half-metals, as on Co₂MnSi and Co₂FeSi, and we have no test of one spin's gap against measurement."}, "notes": ["HSE06 exaggerates a metal's splitting of the spins, and can make a half-metal of one that really has no such gap, or no moments.", "The calculation keeps the crystal's symmetry, so it could miss a gap that needs orbitals or charges to order, or atoms to pair.", "The remaining notes are on the crystal's structure and ground state.", "r²SCAN+U can choose the wrong magnetic order, or give one to a crystal that really has none."], "caution": "The crystal's structure or ground state is in some doubt; see the notes after the results.", "structure": {"cell": {"a": 8.056}, "sites": [["Ba", "8c", 0.25, 0.25, 0.25], ["Ni", "4a", 0, 0, 0], ["Nb", "4b", 0.5, 0.5, 0.5], ["O", "24e", 0.2527, 0, 0]], "relaxed_in": "r²SCAN+U (U = 2.4 eV on Ni)", "starting_structure": "a calculated one from the Alexandria database"}, "values": {"band_gap_eV": 0.0, "gap_of_one_spin_eV": 4.23, "sizes_of_the_largest_moments_within_atomic_spheres_μB": {"Ni": 1.35}}, "ground_state": {"method": "r²SCAN+U", "program": "dft", "energy_above_hull_meV_per_atom": 66, "band_gap_eV": 0.0, "magnetic_order": "ferromagnetic", "kind_of_order_is_decided_in_this_method": false}, "notes_on_the_results": {"notes": ["It is a half-metal in HSE06: the minority spin has a gap of 4.23 eV, with the Fermi level about 0.8 eV above the gap's lower edge.", "In r²SCAN+U it is a half-metal too.", "The remaining notes are on the crystal's structure and ground state.", "The magnetic order is undecided, since the lowest states are too close to rank with confidence.", "The crystal comes out as a metal with its U, which suits insulators: a U favours moments, and an order of charges or orbitals that would open a gap can be missed."]}, "run_times": {"this_property": ["HSE06 single point with band energies, 2 runs (10 atoms, 5×5×5 k-mesh, bands at 8 k-points, spin-polarised): 30 to 32 s each on 16 vCPUs (AMD EPYC).", "PBEsol+U single point, 2 runs (10 atoms, 3×3×3 k-mesh, spin-polarised): 6 s each on 4 vCPUs (AMD EPYC).", "PBEsol+U search for the lowest filling of the orbitals (10 atoms, 3×3×3 k-mesh, spin-polarised, light settings): 13 s on 4 vCPUs (AMD EPYC).", "Together these used 18 vCPU-minutes."]}}